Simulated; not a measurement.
{"formula": "Mo2C", "space_group": "P-31m", "property": "electron–phonon coupling and superconductivity", "method": {"name": "Harmonic phonons and their coupling to the electrons by linear response in r²SCAN, without spin–orbit coupling, and then the isotropic Eliashberg equations, with an assumed μ* of 0.13, the conventional value (arXiv:cond-mat/9604124), which we take at the phonons' root mean square energy", "program": "dft", "known_error": "In our tests on 39 superconductors it gave 0.3 to 5.5 times the measured transition temperature, and typically 1.3 times, on 20 its λ was typically 1.5 times the value inferred from experiment, and a few metals that hardly superconduct, or don't, got transitions of up to 12 K."}, "notes": ["The mesh of phonons stands for a supercell 11 Å wide. The electrons' smearing of 0.4 eV, with which the phonons were calculated, can hide a weak charge-density wave.", "Our own script gets the gap at 0 K, which is Δ and not 2Δ, from the isotropic transition by Mitrović's fit, the coherence length from that gap, and the penetration depth from λ and the plasma energy, as means over directions for a crystal without defects."], "structure": {"cell": {"a": 5.214, "c": 4.756}, "sites": [["Mo", "6k", 0.3333, 0, 0.2485], ["C", "1a", 0, 0, 0], ["C", "2d", "1/3", "2/3", 0.5]], "relaxed_in": "r²SCAN", "starting_structure": "a calculated one from the Open Quantum Materials Database"}, "values": {"electron_phonon_coupling_lambda": 1.03, "lambda_by_the_element_that_moves": {"Mo": 0.9, "C": 0.14}, "three_lowest_branches_share_of_lambda_percent": 24, "most_strongly_coupled_share_of_the_zone_that_gives_half_of_lambda_percent": 47, "superconducting_temperature_K": 15, "superconducting_temperature_at_other_mu_star_K": {"0.10": 18, "0.16": 13}, "superconducting_temperature_anisotropic_K": 15, "superconducting_temperature_by_mcmillans_formula_K": 16, "superconducting_temperature_by_allen_and_dynes_formula_K": 17, "superconducting_gap_meV": 2.5, "gap_spread_percent": 30, "london_penetration_depth_nm": 60, "coherence_length_nm": 17, "sommerfeld_coefficient_with_phonon_enhancement_mJ_per_K2_per_mol_of_formula_units": 9.1, "states_of_both_spins_at_fermi_level_per_eV_per_atom": 0.64, "plasma_energy_eV": 4.7, "root_mean_square_fermi_speed_1e6_m_per_s": 0.41, "coupling_weighted_logarithmic_mean_phonon_energy_meV": 21, "coupling_weighted_root_mean_square_phonon_energy_meV": 32, "lambda_times_mean_square_phonon_energy_meV2": 1100, "phonon_energy_below_which_half_of_lambda_lies_meV": 19, "highest_phonon_energy_meV": 85}, "measured": ["Measured on Mo2C (Pbcn): Sommerfeld coefficient 1.87 mJ/(K² mol of atoms) (at a low temperature, from the heat capacity, on a polycrystal).", "Measured on MoC0.5 (α-Mo2C, orthorhombic, Pbcn): Sommerfeld coefficient 2.27 mJ/(K²·mol of atoms) (carbon ordered, low-temperature heat capacity).", "Measured on Mo2C (α-Mo2C, orthorhombic, carbon ordered, Pbcn): Sommerfeld coefficient 2.27 mJ/(K²·mol of atoms).", "Measured on Mo2C (Pbcn): electron–phonon coupling constant 0.51 (polycrystal, by McMillan's formula, inverted McMillan formula).", "Measured on Mo2C (phase not stated): superconducting temperature 2.9 K.", "Measured on Mo2C (phase not stated): superconducting temperature 2.78 K (possibly carbon-deficient)."], "ground_state": {"method": "r²SCAN", "program": "dft", "energy_above_hull_meV_per_atom": 19, "magnetic_order": "none"}, "notes_on_the_results": {"notes": ["The anisotropic transition temperature is from equations that let the gap vary over the Fermi surface, and follow the density of states away from the Fermi level. At a quarter of that temperature, the middle 90% of the states at the Fermi level have gaps of 2.20 to 2.98 meV, a spread of 30% of their mean.", "With an eighth of the points on the mesh for the Fermi surface, λ comes out 18% higher, and the transition 4.5 K higher. That is usually mostly the coarser mesh's own error, and no error bar. The full mesh's density of states is within 3% of the converged one. The phonons' own mesh wasn't refined. The phonons were calculated directly at only some of the wavevectors that would double the primitive cell, so an instability there could be missed. They are only interpolated at q = (0, 0, 0.5) and q = (0.5, 0, 0.5) in the reciprocal axes of the cell that is given.", "The remaining notes are on the crystal's structure and ground state.", "The crystal lies 19 meV per atom above another structure of this formula, one from the Materials Project in space group Pbcn."]}, "run_times": {"this_property": ["r²SCAN single point, 2 runs (9 atoms): 5 s (96 k-points) and 11 s (1,100 k-points) on 4 vCPUs (AMD EPYC).", "r²SCAN relaxation (9 atoms, 392 k-points, 5 steps): 8 s on 16 vCPUs (Intel Xeon).", "r²SCAN DFPT electron–phonon coupling with its ground state, Boltzmann resistivity and Eliashberg equations (9 atoms, 324 k-points, 12-point q-mesh, 6,144-point fine k- and q-mesh): 17 min on 60 vCPUs (AMD EPYC).", "Together these used 17 vCPU-hours."]}}